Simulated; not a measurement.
{"formula": "BiNbO4", "space_group": "Pnna", "property": "relaxed structure and ground state", "method": {"name": "r²SCAN", "program": "dft", "spin_orbit_shift_from": {"band gap": "r²SCAN+SOC", "formation energy": "r²SCAN+SOC"}, "in_general": "The crystal is relaxed with density functional theory in a plane-wave PAW code, using r²SCAN, a meta-GGA functional, with spin. DFT starts from a learned potential's guess (PET-MAD or PET-OMat) where that lies near the starting structure, and from the starting structure too where the guess goes far. A few collinear magnetic orders are tried wherever a moment survives, and the relaxation keeps the starting symmetry unless such an order lowers it. All this is at 0 K, for perfectly ordered crystals, without zero-point energy, spin–orbit coupling, a Hubbard U or long-range dispersion forces."}, "values": {"volume_Å3_per_atom": 14.0, "density_g_per_cm3": 7.24, "formation_energy_eV_per_atom": -2.304, "cohesive_energy_eV_per_atom": 5.65, "band_gap_eV": 3.47, "least_direct_gap_eV": 3.54, "formation_energy_with_spin_orbit_eV_per_atom": -2.227, "band_gap_with_spin_orbit_eV": 3.24, "magnetic_order": "none"}, "structure": {"cell": {"a": 5.71, "b": 11.728, "c": 5.016}, "sites": [["Bi", "4c", 0.25, 0, 0.2183], ["Nb", "4d", 0.6511, 0.25, 0.25], ["O", "8e", 0.0826, 0.0985, 0.914], ["O", "8e", 0.1429, 0.6943, 0.0041]], "relaxed_in": "r²SCAN", "starting_structure": "a measured one from the Crystallography Open Database", "before_relaxation": {"space_group": "Pnna", "cell": {"a": 5.683, "b": 11.717, "c": 4.985}, "sites": [["Bi", "4c", 0.25, 0, 0.2186], ["Nb", "4d", 0.6502, 0.25, 0.25], ["O", "8e", 0.083, 0.097, 0.907], ["O", "8e", 0.145, 0.686, 0.005]]}}, "measured": ["Measured at an unlisted temperature: a = 5.683 Å, b = 11.717 Å and c = 4.985 Å (Lee et al., Journal of Solid State Chemistry 174, 310, 2003; COD 1532718). The relaxed volume is 1.2% larger. In the measured cell, the relaxed fractional coordinates put every atom within 0.10 Å of its measured place."], "notes_on_the_results": {"notes": ["Relaxed BiNbO₄: space group Pnna, 24 atoms in the primitive cell, 14.00 Å³ per atom, 7.24 g/cm³", "Neighbours: Bi has 6 O (2 at 2.14, 2 at 2.32 and 2 at 2.74 Å). Nb has 6 O (2 at 1.85, 2 at 2.00 and 2 at 2.18 Å) [NbO₆ octahedron, uneven bonds, angles 79 to 101°]. O1 has 1 Nb at 2.00 Å and 2 Bi at 2.14 and 2.32 Å. O2 has 2 Nb at 1.85 and 2.18 Å (140° apart) and 1 Bi at 2.74 Å. The shortest Bi–Bi distance is 3.60 Å, Bi–Nb 3.72 Å and Nb–Nb 3.80 Å.", "Formation energy: −2.304 eV per atom, from rhombohedral Bi (space group R-3m), bcc Nb (space group Im-3m) and O₂ molecules.", "Magnetism: no moments survive from a start with parallel spins.", "Band gap (r²SCAN): 3.47 eV, indirect, from Γ to a point near k = (0.23, 0, 0). At their nearest, the two edges' k-points lie 0.25 Å⁻¹ apart. The least direct gap is 3.54 eV, at a point near k = (0.08, 0, 0). Here k is in the reciprocal axes of the conventional cell.", "Band gap in r²SCAN, with spin–orbit coupling: 3.24 eV, against 3.47 eV without it. With it the least direct gap is 3.32 eV.", "In r²SCAN the coupling raises the formation energy by 0.077 eV per atom, to −2.227."]}, "run_times": {"this_calculation": ["r²SCAN single point, 2 runs (24 atoms): 8 s (18 k-points) and 75 s (24 k-points, spin-polarised) on 4 vCPUs (Intel Xeon).", "r²SCAN single point (24 atoms, 120 k-points): 12 s on 16 vCPUs (Intel Xeon).", "r²SCAN relaxation (24 atoms, 24 k-points, 7 steps): 15 s on 16 vCPUs (Intel Xeon).", "r²SCAN single point with band energies (24 atoms, 24 k-points, bands at 71 k-points): 8 s on 16 vCPUs (AMD EPYC).", "r²SCAN single point with band energies, 2 runs (24 atoms, 24 k-points): 63 s (bands at 16 k-points) and 67 s (bands at 19 k-points) on 4 vCPUs (Intel Xeon).", "r²SCAN+SOC single point with band energies, 2 runs (24 atoms, 18 k-points): 14 s (bands at 16 k-points) and 34 s (with a search for the band edges over many further k-points) on 16 vCPUs (AMD EPYC).", "Together these used 36 vCPU-minutes."]}}